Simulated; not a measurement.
{"formula": "ZnInGaO4", "space_group": "R3m", "property": "point defect", "of": {"defect": "Zr on Zn's site"}, "method": {"name": "DD-RSH-CAM supercell at one k-point, with the atoms relaxed from where r²SCAN left them after a search in PBEsol, and corrected for its size, with r²SCAN's changes of energy in a larger supercell of 175 atoms", "program": "VASP 6.6.1, with our DFT code for the band gap and the permittivities, and pydefect 0.10.1 for the correction", "known_error": "Only four levels of V to Ni in semiconductors were checked, which were 0.5 eV from measured ones on average and up to 1.2; those tests had no larger supercell, no relaxation in the hybrid and no 4d or 5d guest. This method failed a later check on impurities of many sorts, though it would have passed without the cases in Ge. It missed 6 of 24 measured levels, and we allowed at most a fifth. With each missed one put at a band edge, it was off by 19% of the gap on average, and a guess of mid-gap by 28%. That leaves out 82 more, which it hadn't settled or hadn't been run for. Of the 17 in hosts other than Ge it missed 3, and was off by 14%, against that guess's 25%."}, "notes": ["Charges from +2 to 0 were calculated, in a supercell of 63 atoms whose images lie 9.9 Å apart. There, at one mean-value k-point, away from Γ, VASP relaxed eleven defect structures with PBEsol, and then, with r²SCAN, the best at each charge that the defect held. A relaxation stops, often at its first step in the second functional, once it is predicted to gain under 4 meV more in the first or 8 meV in the second, and that gain is counted. One that runs out of steps may have up to 50 meV left. The size correction (after Kumagai and Oba) uses a static permittivity of 9.4 to 13.0 by axis.", "Each charge's spin was chosen at a k-point that splits degenerate levels, and in PBEsol unless another came close there, so a higher one may be the true one. Only the nearest neighbours are listed, so longer bonds may be left out.", "The remaining notes are on the crystal's structure and ground state.", "The gap of an oxide of Zn, Cd, In or tetravalent Sn in r²SCAN is often half the real one."], "caution": "Some of these results are doubtful; see the notes after them.", "values": {"host_band_gap_eV": 4.47, "stable_charges": [2, 1, 0], "further_charges_may_be_stable": true, "transition_levels": [{"charges": "+2/+1", "above_valence_band_eV": 4.36, "below_conduction_band_eV": 0.11, "kind": "shallow donor"}, {"charges": "+1/0", "above_valence_band_eV": 4.44, "below_conduction_band_eV": 0.03, "kind": "shallow donor"}]}, "structure": {"cell": {"a": 3.311, "c": 25.764}, "sites": [["Zn", "3a", 0, 0, 0], ["In", "3a", 0, 0, 0.2157], ["Ga", "3a", 0, 0, 0.4316], ["O", "3a", 0, 0, 0.0977], ["O", "3a", 0, 0, 0.3553], ["O", "3a", 0, 0, 0.5074], ["O", "3a", 0, 0, 0.9235]], "relaxed_in": "r²SCAN", "starting_structure": "a calculated one from the Materials Project"}, "ground_state": {"method": "r²SCAN", "program": "our DFT code", "energy_above_hull_meV_per_atom": 22, "magnetic_order": "none"}, "notes_on_the_results": {"notes": ["VASP then relaxed the perfect cell and two of the defect's structures in DD-RSH-CAM, on the same lattice. The perfect cell's atoms moved by up to 0.02 Å, which gained 0.05 eV, and the defect's structures were given the same moves beforehand. The valence-band top is the perfect cell's highest level, moved by r²SCAN's step from its k-point to the true top. The gap of 4.47 eV is DD-RSH-CAM's by our DFT code on r²SCAN's structure, plus the 0.05 eV by which relaxing widened it at the cell's k-point. DD-RSH-CAM's share of exact exchange falls from 100% at short range to 24% at long range, which is the inverse of the crystal's electronic permittivity, and is half way between at 0.3 Å.", "With r²SCAN, VASP also relaxed the states that are stable or nearly so in a larger supercell, of 175 atoms whose images lie 12.8 Å apart, and corrected them likewise. That changed their energies by −0.07 eV at +2. DD-RSH-CAM wasn't run in that cell, and its energies at those charges are given the same changes.", "As the Fermi level rises through the gap, the defect's charge goes from +2 to +1, then 0. (+2/+1) is shallow: no deeper state of its electron was found, and a hydrogen-like model with a calculated band mass of 0.23 free-electron masses binds it by roughly 0.11 eV. (+1/0) is shallow: no deeper state of its electron was found, and a hydrogen-like model with a calculated band mass of 0.23 free-electron masses binds it by roughly 0.029 eV. No negative state was found to be stable in the gap.", "Counting from the valence-band top, the study from r²SCAN's energies, in HSE06's gap of 3.0 eV, has (+2/+1) shallow, about 0.11 eV from the conduction-band bottom by a hydrogen-like model; (+1/0) shallow, about 0.029 eV from the conduction-band bottom by a hydrogen-like model.", "At a charge of +2, it has 5 O at 1.97 to 2.32 Å, where Zn had 4 O at 2.00 Å.", "In DD-RSH-CAM some of the charge is in a band at a charge of +1, so that state is left out.", "The defect's own relaxation in DD-RSH-CAM gained 0.04 eV at +2.", "Where Zr has a partly filled d or f shell, its levels are less sure, since its starting structures and spins come from semilocal functionals, and a hybrid too can misplace such a shell. No run was made at a negative charge, since the search stops where PBEsol shows no level of the defect's own for more electrons, so such a state isn't ruled out.", "These further numbers aren't settled. A state at a charge of +1 isn't counted, since some of the charge is in a band. If it is counted, then by DD-RSH-CAM's own states, at +2 and +1, (+2/+1) lies 0.04 eV inside the conduction band. The energy of so spread an electron depends on the cell. At its one k-point, the perfect crystal's lowest empty level lies 0.99 eV above the conduction-band bottom, and the electron gains up to 0.48 eV by exchange with itself.", "A shallow level's depth isn't the hybrid's own, since the model takes its mass and permittivity from the study in r²SCAN. In our tests on nine oxides of Zn, Cd or main-group metals, DD-RSH-CAM's gap was always wider than the measured one, by 0.7 eV on average. So this gap may be too wide, and levels may lie nearer one edge or both than is given.", "The functionals r²SCAN, HSE06 and DD-RSH-CAM agree that this defect can turn positive (a donor level), and that it is stable at a charge of +2, +1 and 0. A level counts here however deep it is, and needn't dope the crystal. Further charges may be stable in each. Of the levels that can be compared, (+2/+1) differs most: r²SCAN, HSE06 and DD-RSH-CAM make it shallow by the same hydrogen-like model, and differ by 2% of the gap. These results aren't independent: each hybrid starts from r²SCAN's structures and spins and tries no other charge, and r²SCAN takes HSE06's band edges.", "Across a series of dopants on Zn's site in this crystal, r²SCAN, HSE06 and DD-RSH-CAM mostly agree on the trend of the levels that all three give as values. Among 15 dopants, 74 pairs of those levels have the same charges and lie at least 5% of the gap apart in some functional, and all three put 62 of these pairs in the same order. That leaves out any level that one of them doesn't settle, on which they may agree less. On whether a dopant can turn positive, negative, both or neither anywhere in the gap, they agree for 13 of the 15 whose stable charges all three give."]}, "run_times": {"this_property": ["Our DFT code, r²SCAN DFPT permittivity and Born charges with their ground state (7 atoms, 256 k-points, further k-points of its own for the field's response): 12 s on 16 vCPUs (AMD EPYC).", "Our DFT code, RPA@r²SCAN dielectric matrix at one q-point with its ground state (7 atoms, 16 k-points, 732 empty bands, 150 eV screening cutoff): 9 s on 4 vCPUs (AMD EPYC).", "Our DFT code, DD-RSH-CAM single point (7 atoms, 121 k-points): 15 s on 16 vCPUs (AMD EPYC).", "Our DFT code, DD-RSH-CAM's screened stand-in single point with band energies (7 atoms, 121 k-points, bands at 3 k-points): 36 s on 16 vCPUs (AMD EPYC).", "Our DFT code, r²SCAN single point (7 atoms, 121 k-points): 4 s on 4 vCPUs (AMD EPYC).", "Our DFT code, HSE06 single point with band energies (7 atoms, 121 k-points, bands at 3 k-points): 31 s on 16 vCPUs (AMD EPYC).", "Our DFT code, r²SCAN single point with band energies (7 atoms, 432 k-points, bands at 4 k-points): 5 s on 4 vCPUs (AMD EPYC).", "Our DFT code, r²SCAN DFPT Γ-point phonons, permittivity and Born charges with their ground state (7 atoms, 256 k-points, further k-points of its own for the field's response): 15 s on 16 vCPUs (AMD EPYC).", "pydefect, finite-size charge corrections, 9 runs: 2 to 3 s each on 4 vCPUs (AMD EPYC), summing to 21 s.", "Its runs, timed or not, include those on the perfect crystal, and the semilocal search for the defect's structures."]}}